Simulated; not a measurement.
{"formula": "AgPtAsS2", "space_group": "Cmc2_1", "property": "spin–orbit splittings at the band edges", "method": {"name": "r²SCAN with spin–orbit coupling", "program": "dft", "known_error": "In our tests on 11 semiconductors with no atom heavier than tellurium, r²SCAN's split-off energies were typically 5% under the measured ones (in Carrier and Wei, arXiv:cond-mat/0403409), while its gaps are usually too narrow, and its spin splittings have had only one test against measurement (Sakano et al., arXiv:1205.3005)."}, "notes": ["The bands, and so the gap, were made self-consistent with spin–orbit coupling, with no atom moved.", "Coordinates of k are in the reciprocal axes of the conventional cell.", "The remaining notes are on the crystal's structure and ground state.", "r²SCAN puts Cu's and Ag's filled d levels too high, so such a compound's gap is typically 0.6 to 1.1 eV too narrow, and can close."], "caution": "Some of these results are doubtful; see the notes after them.", "values": {"r²SCAN_gap_without_the_coupling_eV": 0.24, "r²SCAN_gap_with_the_coupling_eV": 0.21, "valence_top_at": "zone-boundary point k = (0, 1, 0)", "conduction_bottom_at": "near k = (0.35, 0, 0.4)", "valence_spin_splitting_meV": 0, "valence_spin_splitting_coefficient_α_eV_Å": 0.2, "conduction_spin_splitting_meV": 120}, "structure": {"cell": {"a": 3.789, "b": 17.255, "c": 5.93}, "sites": [["Ag", "4a", 0, 0.0373, 0], ["Pt", "4a", 0, 0.316, 0.0099], ["As", "4a", 0, 0.2676, 0.4019], ["S", "4a", 0, 0.0989, 0.6107], ["S", "4a", 0, 0.3695, 0.6374]], "relaxed_in": "r²SCAN", "starting_structure": "a calculated one, made by putting other elements into a structure from the Materials Project or the Crystallography Open Database and relaxing it with the learned potential PET-OMat"}, "ground_state": {"method": "r²SCAN", "program": "dft", "energy_above_hull_meV_per_atom": 0, "magnetic_order": "none"}, "notes_on_the_results": {"notes": ["r²SCAN's gap with the coupling, 0.21 eV, is well under HSE06's with spin–orbit coupling, 0.69, which can make the spin splittings many times too large.", "Without the coupling, neither edge is a threefold level that lies clear of the other bands, so no split-off energy is given.", "Spins at the valence edge: the band's two branches lie within 1 meV of each other. Near the zone-boundary point k = (0, 1, 0) they part by 2αk, with a linear coefficient α of 0.20 eV Å along [1 0 0], 0.06 along [0 1 0], and next to nothing at right angles to both. The spins keep mostly to one axis, along [0 1 0]. Their component along it makes up 91% of their squared length, with each direction of k weighted by its splitting squared. Rashba's pattern makes up 79% of the spins' squared length, with the same weights.", "Spins at the conduction edge: the band's two branches lie 116 meV apart, with their spins along [0 1 0]. The edge is a valley away from the k-points at which time reversal makes them meet, so it has no linear coefficient."]}, "run_times": {"this_property": ["r²SCAN+SOC single point with band energies (10 atoms, 135 k-points, with a search for the band edges over many further k-points): 73 s on 16 vCPUs (AMD EPYC)."]}}